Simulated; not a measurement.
{"formula": "Mg6InSn12", "space_group": "R-3", "property": "Mössbauer parameters", "of": {"nucleus": "119Sn"}, "method": {"name": "r²SCAN", "program": "dft", "known_error": "In our tests its isomer shifts missed 27 measured ones by 0.12 mm/s on average, and its splittings were typically a quarter off, and too large for tin(II)."}, "notes": ["The parameters are for atoms at rest. Velocities are for the γ ray of 23.87 keV. The splitting has the sign of eQVzz, for the excited level's tabulated quadrupole moment Q of −132 mb (Stone, IAEA, INDC(NDS)-0833, 2021). A site's number counts its element's sites in the structure's order.", "The isomer shift is against CaSnO₃ or SnO₂, from the density at the nucleus by a straight line that is fitted to the measured shifts of 27 sites. How well it ranks similar crystals hasn't been tested.", "Spin–orbit coupling is left out, which can move the gradients at and beside In and Sn. In our tests it moved some heavy elements' by next to nothing, and Bi's in Bi₂Se₃ by over half.", "Where the asymmetry is near 1, the signs and Vzz's axis say little.", "The remaining notes are on the crystal's structure and ground state.", "r²SCAN puts grey tin, the reference for Sn, about 0.1 eV per atom too far below white tin, the metal (against the real difference in Mehl et al., arXiv:2010.07168). So a metal's formation energy can be about 0.1 eV too high for each Sn atom, as our fit to measured intermetallics also finds, with a wide scatter. That changes its energy above the hull only where elemental Sn is a competing phase."], "structure": {"cell": {"a": 11.049, "c": 13.783}, "sites": [["Mg", "18f", 0.0231, 0.4301, 0.7093], ["In", "3a", 0, 0, 0], ["Sn", "18f", 0.0274, 0.1929, 0.825], ["Sn", "18f", 0.05, 0.8509, 0.4015]], "relaxed_in": "r²SCAN", "starting_structure": "a calculated one from the Alexandria database"}, "values": {"sites": {"Sn1": {"isomer_shift_mm_per_s": 2.67, "quadrupole_splitting_mm_per_s": -0.42, "Vzz_1e21_V_per_m2": 4.59, "asymmetry": 0.83, "Vzz_axis": "at 48° to its shortest bond (to Mg)"}, "Sn2": {"isomer_shift_mm_per_s": 2.8, "quadrupole_splitting_mm_per_s": 0.73, "Vzz_1e21_V_per_m2": -8.54, "asymmetry": 0.42, "Vzz_axis": "at 15° to its shortest bond (to Mg)"}}, "mean_isomer_shift_mm_per_s": 2.73}, "ground_state": {"method": "r²SCAN", "program": "dft", "energy_above_hull_meV_per_atom": 205, "magnetic_order": "none"}, "notes_on_the_results": {"notes": ["At Sn2, a coarser mesh of k-points changes the quadrupole splitting by 0.04 mm/s.", "By Löwdin's projections, Sn1's valence shell holds 1.70 s and 2.81 p electrons, of which the p orbital along the axis of Vzz holds 0.90 electrons, and the two across it 0.95 each on average; Sn2's valence shell holds 1.76 s and 2.70 p electrons, of which the p orbital along the axis of Vzz holds 1.04 electrons, and the two across it 0.83 each on average. These counts move charge from anions to cations, so they compare only between sites with like neighbours, and to about 0.03 electron. In our tests such counts followed large changes of a gradient, but not always those of about 10%. In a few test crystals an s electron was worth about +3.6 mm/s of shift, and a p electron −0.4."]}, "run_times": {"this_property": ["r²SCAN single point with electric field gradients, 2 runs (19 atoms): 16 s (196 k-points) and 26 s (432 k-points) on 16 vCPUs (Intel Xeon).", "r²SCAN single point (19 atoms, 196 k-points): 11 s on 16 vCPUs (AMD EPYC).", "Together these used 14 vCPU-minutes."]}}